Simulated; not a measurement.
{"formula": "CoPd3In2Se6", "space_group": "P-3m1", "property": "magnetic ground state among collinear orders", "method": {"name": "r²SCAN", "program": "dft", "known_error": "On metals of V to Ni other than oxides and halides in our tests, it told rightly whether a magnet has a net moment or is an antiferromagnet in 82 of 96, made strong magnets' net moments 14% too large on average, and gave moments to 13 of 22 that have no magnetic order. Its competing phases and elements may have used any of our builds. Put on one zero, their energies agreed within 0.13 meV per atom in nine of ten, but about one magnetic run in fifty ended in another state."}, "notes": ["This is the lowest state found from six collinear starts."], "structure": {"cell": {"a": 7.297, "c": 5.335}, "sites": [["Co", "1a", 0, 0, 0], ["Pd", "3e", 0.5, 0, 0], ["In", "2d", "1/3", "2/3", 0.3583], ["Se", "6i", 0.1639, 0.8361, 0.7603]], "relaxed_in": "r²SCAN", "starting_structure": "a calculated one, made by putting other elements into a structure from the Materials Project or the Crystallography Open Database and relaxing it with the learned potential PET-OMat"}, "values": {"magnetic_order": "none", "kind_of_order_is_decided_in_this_method": true, "net_moment_μB_per_formula_unit": 0.0}, "ground_state": {"method": "r²SCAN", "program": "dft", "energy_above_hull_meV_per_atom": 58}}